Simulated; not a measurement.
{"formula": "La12Cu5Sn", "space_group": "Immm", "property": "orbital make-up of the electronic states", "method": {"name": "r²SCAN, with Löwdin's projections of the states", "program": "our DFT code", "known_error": "In our tests on 61 crystals, our DFT code and VASP agreed within 0.05 eV on a centre and 1 point on a share nine times in ten, but another choice of orbitals often changes a share by 10 to 60% of itself, and typically moves a centre by 0.1 eV, or by 0.3 for an early metal's d and 0.7 for a metal's p."}, "notes": ["Our DFT code projects the states on free atoms' orbitals, made orthogonal by Löwdin's method, and our own script averages over energy, so counts and shares are approximate.", "A shell's centre is the mean energy of the middle 80% of its filled states, over all its element's atoms, and its marks are the means around their 10% and 90% points. Its count includes its share of the bonds, so a formally empty shell has one too.", "Energies are from the Fermi level, and states are counted down to −12 eV, or −17 for La 5d, Sn 5s and Sn 5p. A shell may have gaps between its marks, so its centre is a mean and needn't be a level. Weight in a distant band can pull a mark far out, and the centre too.", "Densities of states are of both spins, and are converged to about 5%, except beside narrow peaks and in dips. Those at the Fermi level are averaged over about 0.1 eV, so beside a steep edge they take in its tail.", "The rest of the states lies in shells that aren't named, such as most elements' outer s, or in no orbital, as between the atoms. Most metals' empty p shells aren't projected on, so their neighbours' counts and shares take in part of that weight.", "The d shell of La is wide enough to take in part of the neighbours' states, so its weight in the filled states and at the Fermi level can be too high.", "The f shell of La is empty in the free atom, so its count is mixed in from other states, and its weight in the filled states and at the Fermi level depends much on the projection.", "These states are calculated without spin–orbit coupling, which would split Sn 5p."], "values": {"filled_shells": {"La 5d": {"electrons_per_atom": 2.3, "centre_eV": -1.31, "lower_mark_eV": -3.5, "upper_mark_eV": -0.2}, "La 4f": {"electrons_per_atom": 0.1, "centre_eV": -1.14, "lower_mark_eV": -3.4, "upper_mark_eV": -0.1}, "Cu 3d": {"electrons_per_atom": 9.6, "centre_eV": -3.31, "lower_mark_eV": -3.7, "upper_mark_eV": -2.9}, "Sn 5s": {"electrons_per_atom": 1.4, "centre_eV": -7.15, "lower_mark_eV": -7.2, "upper_mark_eV": -6.2}, "Sn 5p": {"electrons_per_atom": 3.0, "centre_eV": -1.81, "lower_mark_eV": -2.5, "upper_mark_eV": -0.7}}, "states_at_the_fermi_level_per_eV_per_atom": 0.96, "mean_states_per_eV_per_atom_in_ranges_from_the_fermi_level": {"−1.5 to 0 eV": 0.93, "−0.3 to 0 eV": 1.05, "0 to 0.3 eV": 1.1, "0 to 1.5 eV": 1.47}, "shares_at_the_fermi_level_percent": {"La 5d": 73, "La 4f": 7, "Cu 3d": 4, "Sn 5p": 1, "the rest": 15}, "states_at_the_fermi_level_per_eV_per_atom_of_its_element": {"La 5d": 1.06, "La 4f": 0.098, "Cu 3d": 0.13, "Sn 5s": 0.02, "Sn 5p": 0.24}}, "structure": {"cell": {"a": 9.371, "b": 10.199, "c": 11.252}, "sites": [["La", "8l", 0, 0.1884, 0.214], ["La", "8m", 0.3044, 0, 0.3233], ["La", "8n", 0.2917, 0.1821, 0], ["Cu", "2a", 0, 0, 0], ["Cu", "4g", 0, 0.3623, 0], ["Cu", "4j", 0.5, 0, 0.1153], ["Sn", "2c", 0.5, 0.5, 0]], "relaxed_in": "r²SCAN", "starting_structure": "a calculated one from the Alexandria database"}, "ground_state": {"method": "r²SCAN", "program": "our DFT code", "energy_above_hull_meV_per_atom": 33, "magnetic_order": "none"}, "notes_on_the_results": {"notes": ["Within 1.5 eV of the Fermi level the density of states, per eV and atom and averaged over about 0.1 eV, is highest (2.02) at the upper end of that range. Within 1.5 eV of the Fermi level it is lowest (0.45) at the lower end of that range."]}, "run_times": {"this_property": ["Our DFT code, r²SCAN single point with density of states (18 atoms, 5×5×5 k-mesh, 10×10×10 k-mesh for the density of states): 99 s on 16 vCPUs (AMD EPYC)."]}}